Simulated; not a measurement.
{"formula": "FrRb3Na2Bi2", "space_group": "P3m1", "property": "spin–orbit splittings at the band edges", "method": {"name": "r²SCAN with spin–orbit coupling", "program": "dft", "known_error": "In our tests on 11 semiconductors with no atom heavier than tellurium, r²SCAN's split-off energies were typically 5% under the measured ones (in Carrier and Wei, arXiv:cond-mat/0403409), while its gaps are usually too narrow, and its spin splittings have had only one test against measurement (Sakano et al., arXiv:1205.3005)."}, "notes": ["The bands, and so the gap, were made self-consistent with spin–orbit coupling, with no atom moved.", "The remaining notes are on the crystal's structure and ground state.", "Nearly all the compounds of Fr from which the hull is built are copies of like elements' compounds, so a missing competing phase is likelier than usual.", "Without spin–orbit coupling, the gap in r²SCAN+rVV10 of a compound of Pb, Bi or Po can be far wider than the real one, as it is in PbTe and Bi₂Te₃.", "With spin–orbit coupling a gap in r²SCAN+rVV10 is usually too narrow, so it needn't be nearer the real one than the gap without."], "structure": {"cell": {"a": 5.804, "c": 12.122}, "sites": [["Fr", "1a", 0, 0, 0], ["Rb", "1a", 0, 0, 0.3318], ["Rb", "1b", "1/3", "2/3", 0.4985], ["Rb", "1b", "1/3", "2/3", 0.8201], ["Na", "1c", "2/3", "1/3", 0.1796], ["Na", "1c", "2/3", "1/3", 0.6563], ["Bi", "1a", 0, 0, 0.6578], ["Bi", "1b", "1/3", "2/3", 0.1755]], "relaxed_in": "r²SCAN+rVV10", "starting_structure": "a guess, made by putting other elements into another crystal's structure, with its cell estimated from like compounds, by learned potentials and a fit to DFT's volumes"}, "values": {"r²SCAN_gap_without_the_coupling_eV": 0.29, "r²SCAN_gap_with_the_coupling_eV": 0.0}, "ground_state": {"method": "r²SCAN+rVV10", "program": "dft", "energy_above_hull_meV_per_atom": 11, "magnetic_order": "none"}, "notes_on_the_results": {"notes": ["With the coupling any gap is under 0.05 eV in this functional, so there are no band edges to tell of."]}, "run_times": {"this_property": ["r²SCAN single point, 2 runs (8 atoms): 23 s (36 k-points) and 46 s (144 k-points) on 4 vCPUs (Intel Xeon).", "r²SCAN single point with band energies (8 atoms, 81 k-points, bands at 76 k-points): 25 s on 16 vCPUs (Intel Xeon).", "r²SCAN single point with band energies (8 atoms, 81 k-points, bands at 4 k-points): 45 s on 4 vCPUs (Intel Xeon).", "r²SCAN+SOC single point with band energies (8 atoms, 75 k-points, with a search for the band edges over many further k-points): 6.9 min on 16 vCPUs (Intel Xeon).", "Together these used 2.1 vCPU-hours."]}}